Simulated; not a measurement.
{"step": "Si• + HF → Si–F + H", "site": "a dangling bond on Si, backed by two O and one Si", "place": "0.9 Å into the amorphous SiO₂ from interface 1, Si(001) under SiO₂", "stack": "SiO₂ on Si(001) (model 2)", "series": ["a molecule that passivates one dangling bond and frees an H atom (at H134, a dangling bond on Si, backed by two O and one Si) in a stack of SiO₂ on Si(001) (model 2), by the molecule", "the step X• + HF → X–F + H (X is the site's own atom), at the dangling bonds in a stack of SiO₂ on Si(001) (model 2)"], "model": "The clean cell has 257 atoms and is 12.2 × 12.2 Å in the plane. It repeats 18 Å of Si and 12 Å of amorphous SiO₂, with no vacuum. In the plane the Si has r²SCAN's lattice constant (a = 5.444 Å). The film is one small, fully bonded network of about 2.2 g/cm³, which stands in for the glass. The channel's atoms with one, two and three bonds to O number 5, 4 and 3 at interface 1, and 3, 4 and 5 at interface 2. The cell is one of 48 networks that were annealed by switching bonds under a model of springs, with six H atoms on chosen sorts of site. The learned potential PET-MAD relaxed the lowest, and r²SCAN chose among eight for a low energy, a clean gap, a small field in the channel and a usual density. The cell was aged until 47 anneals and pushes with PET-MAD proposed nothing that r²SCAN put 0.01 eV lower. r²SCAN then relaxed its atoms and its period. A real interface has many local structures, and this is only one.", "method": "Plane-wave PAW DFT in our DFT code, with waves that fade out about a cutoff of 510 eV and end at 561, the one k-point (¼, ¼, ¼) and 0.01 eV of Gaussian smearing. A model of springs sketched routes for this step, with its possible partners and the sides from which they meet. A learned potential followed those, and proposed 3 routes. The meta-GGA r²SCAN took a single point at each one's top, and relaxed the ends of each, with all atoms free in a fixed lattice. It ran a climbing-image nudged elastic band of five inner images on 2 of them, and the one with about the lowest top is given, with a preference for the named bonds and for low ends. The screened hybrid HSE06 then relaxed that route's ends and band again. The values in the double range-separated hybrid HISS and the long-range corrected hybrid LC-ωPBE are single points on HSE06's structures. The values in r²SCAN+rVV10 and the GGA RPBE are single points on r²SCAN's structures. The periodic images of each stage's fitted dipole are removed by this study's own model of layered dielectrics. Every functional's start, top and end were solved with a search for lower electronic states. This is one step at one site of one model, and another mechanism can be lower. The energies have no vibrations, tunnelling or temperature.", "known_errors": "Against 10 measured activation energies of H₂'s reaction with dangling bonds and of the H's loss, with zero-point terms, HSE06 was 0.35 eV off on average (16% of their size). That missed our marks, but beat predicting no change between like cases. The others' mean misses were: HISS 0.36 eV (17%), r²SCAN 0.39 eV (18%). At the Si and Ge of a channel, its barriers counted from H₂ in the gas were on average 0.33 eV too low (21%), and its energies to free an H atom 0.48 eV too high (18%). Some of the measured barriers count from H₂ dissolved in the oxide, which could move that first error by 0.1 eV (6%) either way. Those are all in Si, SiGe, SiC or SiO₂, and no other material's, passivant's or step's energy was checked. In 162 cases drawn at random, a wider search from another seed found a top over 0.1 eV lower in r²SCAN for 11, by up to 1.05 eV (65% of its barrier). In 124 cases, VASP's r²SCAN barrier on the same structures differed by 0.01 eV on average (0.9%). A site alone was relaxed once from the clean stack's structure, with no search for lower forms. ", "notes": ["In HSE06 and r²SCAN the H that is given off ends bonded to Si126, and not as a free atom.", "In HSE06 and r²SCAN the program warned that an end may lie above its minimum, which would make the barrier from it too low.", "In HSE06 the path passes a well of at least 0.87 eV, so it is more than one step, and only one of its tops was climbed.", "In HSE06 the path dips at least 0.07 eV under its start on that side of the top, so the barrier from that dip is higher.", "In HSE06 the path dips at least 0.87 eV under its end on that side of the top, so the barrier from that dip is higher.", "In r²SCAN the path passes a well of at least 0.77 eV, so it is more than one step, and only one of its tops was climbed.", "In r²SCAN the path dips at least 0.77 eV under its end on that side of the top, so the barrier from that dip is higher.", "In HSE06, HISS, LC-ωPBE, r²SCAN, r²SCAN+rVV10 and RPBE the end has spin or a change of bonds elsewhere in the stack. Its energy then depends on this thin cell, so no barrier or reaction energy uses it."], "conventions": "The reaction energy is the end's less the start's. Each is this route's own local minimum, with the reactants or the products side by side, and their lowest form can lie well under it. Atoms keep their numbers in the clean stack, but for added ones and the site's own H, which follow those, and z runs across the layers. Each near atom is given in one periodic image, so a bond may cross the cell's edge. An IAO charge is an atom's charge in our DFT code's intrinsic atomic orbitals.", "bonds_in_HSE06": {"broken": ["Si117–Si126", "F258–H259"], "formed": ["Si126–H259", "Si133–F258"]}, "barrier_eV": {"HSE06": 1.0, "HISS": 1.11, "LC-ωPBE": 1.0, "r²SCAN": 0.92, "r²SCAN+rVV10": 0.94, "RPBE": 0.85}, "eV over the neutral dangling bond alone and HF in the gas": {"start": {"HSE06": -0.15, "HISS": -0.18, "LC-ωPBE": -0.14, "r²SCAN": -0.31, "r²SCAN+rVV10": -0.46, "RPBE": 0.1}, "top": {"HSE06": 0.85, "HISS": 0.93, "LC-ωPBE": 0.87, "r²SCAN": 0.61, "r²SCAN+rVV10": 0.48, "RPBE": 0.95}}, "eV over the neutral passivated site alone and a free H atom": {"start": {"HSE06": 0.31, "HISS": 0.42, "LC-ωPBE": 0.49, "r²SCAN": 0.24, "r²SCAN+rVV10": 0.17, "RPBE": 0.24}, "top": {"HSE06": 1.31, "HISS": 1.53, "LC-ωPBE": 1.5, "r²SCAN": 1.16, "r²SCAN+rVV10": 1.11, "RPBE": 1.09}}, "reaction_energy_between_the_separated_parts_eV": {"HSE06": -0.46, "HISS": -0.6, "LC-ωPBE": -0.63, "r²SCAN": -0.55, "r²SCAN+rVV10": -0.63, "RPBE": -0.13}, "agreement_of_the_functionals": {"spread_of_the_barrier": "0.26 eV, or 26% of HSE06's barrier"}, "paths": {"HSE06": {"distance_along_it_angstrom": [0.0, 2.87, 5.75, 8.01, 10.03, 12.27, 14.34], "uncorrected_energy_eV": [0.0, -0.07, 0.09, 1.0, -1.85, -1.25, -0.98], "lengths_angstrom": {"Si117–Si126": [2.44, 2.44, 2.44, 2.45, 2.35, 2.34, 3.61], "Si126–H259": [5.72, 6.04, 4.64, 2.99, 2.69, 2.09, 1.51], "Si133–F258": [3.3, 3.26, 2.95, 1.95, 1.58, 1.58, 1.6], "F258–H259": [0.93, 0.93, 0.93, 1.24, 2.46, 2.42, 2.89]}}, "r²SCAN": {"distance_along_it_angstrom": [0.0, 1.97, 4.08, 5.71, 7.69, 10.26, 12.33], "uncorrected_energy_eV": [0.0, 0.06, 0.08, 0.92, -1.86, -1.13, -1.09], "lengths_angstrom": {"Si117–Si126": [2.44, 2.44, 2.44, 2.45, 2.35, 2.35, 3.57], "Si126–H259": [5.66, 5.71, 4.01, 3.01, 2.69, 2.07, 1.51], "Si133–F258": [3.29, 3.04, 3.02, 1.99, 1.59, 1.58, 1.6], "F258–H259": [0.94, 0.93, 0.94, 1.24, 2.46, 2.4, 2.86]}}}, "hydrogen's_vibrations_in_r²SCAN": {"moving_atoms_with_all_others_held": ["H259"], "harmonic_modes_per_cm": {"start": [554, 571, 3652], "top": ["788i", 391, 1441], "end": [667, 747, 2086]}, "zero_point_energy_to_add_eV": {"barrier": {"H": -0.182, "D": -0.129}, "reverse_barrier": {"H": -0.103, "D": -0.073}, "reaction_energy": {"H": -0.079, "D": -0.056}}}, "rates": {"about": "Estimates as (kT/h) exp(−barrier/kT), with any zero-point term above, and with no entropy or tunnelling. They are for atoms that already lie as at that end, so the supply of a reactant isn't in them. A barrier under 0.15 eV has none, nor has a path with no top between its ends, or an end that is held or that lies over a dip. The isotope ratio is from the harmonic partition functions of the modes above. An error of 0.1 eV is a factor of 18 at 125 °C, and of 6 at 400 °C.", "forward at 125 °C": {"log10_per_second": {"HSE06": 2.6, "HISS": 1.2, "LC-ωPBE": 2.6, "r²SCAN": 3.6, "r²SCAN+rVV10": 3.3, "RPBE": 4.5}, "spread_in_decades": 3.3, "rate_over_that_with_D_for_every_moving_H": 5.0}, "forward at 400 °C": {"log10_per_second": {"HSE06": 7.0, "HISS": 6.2, "LC-ωPBE": 7.0, "r²SCAN": 7.6, "r²SCAN+rVV10": 7.5, "RPBE": 8.1}, "spread_in_decades": 1.9, "rate_over_that_with_D_for_every_moving_H": 2.8}}, "electrons_in_HSE06": {"gap of Si, eV": 1.13, "start": {"iao_charges": {"F258": -0.5, "H259": 0.47, "Si133": 1.03}, "hirshfeld_spins": {"Si133": 0.5, "Si126": 0.14}, "localised orbitals over the valence edge of Si": [{"eV": 0.03, "spin": "up", "filling": 1.0, "largest_shares": {"Si133": 0.41, "Si126": 0.16, "O234": 0.07}}]}, "top": {"iao_charges": {"F258": -0.48, "H259": 0.2, "Si133": 1.28}, "hirshfeld_spins": {"F258": 0.25, "Si133": 0.19, "H259": 0.17, "Si126": 0.14}}, "end": {"iao_charges": {"F258": -0.55, "H259": -0.09, "Si133": 1.54}, "hirshfeld_spins": {"Si117": 0.51}}}, "ends_in_HSE06": {"start": [{"atom": "F258", "bonds_angstrom": {"H259": 0.931}}, {"atom": "H259", "bonds_angstrom": {"F258": 0.931}}, {"atom": "Si133", "bonds_angstrom": {"O234": 1.638, "O215": 1.644, "Si126": 2.477}, "bond_angles_degrees": [106.9, 117.4, 118.4]}], "end": [{"atom": "F258", "bonds_angstrom": {"Si133": 1.595}}, {"atom": "H259", "bonds_angstrom": {"Si126": 1.505}}, {"atom": "Si133", "bonds_angstrom": {"F258": 1.595, "O234": 1.62, "O215": 1.627, "Si126": 2.346}, "bond_angles_degrees": [100.6, 104.9, 105.1, 105.4, 110.4, 128.1]}]}, "near_atoms_in_HSE06_angstrom": {"start": {"H259": [2.47, 0.35, 2.06], "F258": [1.71, 0.14, 1.56], "Si133": [0.36, -1.16, -1.14], "O244": [0.17, 2.06, -0.28], "Si146": [-0.89, 1.99, -1.5], "O234": [-0.61, -2.47, -0.95], "O215": [1.9, -1.69, -0.98], "Si126": [-0.16, 0.37, -3.01], "O220": [-2.37, 1.75, -0.87], "Si140": [1.23, 2.99, 0.5], "O211": [3.11, 0.55, -1.41], "Si9": [-1.51, -3.26, 0.16], "Si153": [3.35, -0.96, -0.93], "H141": [1.05, 2.89, 1.95], "Si162": [-3.24, 1.64, 0.48], "O243": [-2.82, -2.36, 0.5], "O233": [-3.66, 0.11, 0.7], "O200": [2.76, 2.6, 0.12], "O246": [-0.6, -3.66, 1.44], "Si1": [-3.94, -1.3, -0.01], "O225": [4.13, -0.91, 0.48], "O254": [-3.88, -1.12, -1.62], "O250": [1.3, 1.03, 4.36], "Si117": [1.58, 1.39, -4.39], "Si116": [-2.06, -0.03, -4.42], "Si127": [-3.69, -1.39, -3.23], "O256": [0.96, -2.96, -4.1], "O240": [3.74, 1.04, 3.28], "Si130": [2.82, 1.48, 4.56], "O222": [5.43, -0.97, 2.68], "Si171": [5.31, 0.6, 3.06]}, "top, those over 0.1 Å from the start": {"H259": [0.0, 0.0, 0.0], "F258": [0.45, -0.83, 0.81], "O215": [1.94, -1.74, -1.11], "O240": [3.81, 1.13, 3.31]}, "end, those over 0.1 Å from the start": {"H259": [-1.88, -0.5, -1.56], "F258": [0.27, -0.64, 0.37], "Si133": [0.44, -1.41, -1.02], "Si146": [-0.92, 2.06, -1.42], "O234": [-0.47, -2.74, -0.88], "O215": [2.02, -1.8, -1.08], "Si126": [-0.77, 0.0, -2.45], "O220": [-2.41, 2.22, -0.81], "O211": [3.02, 0.56, -1.36], "H141": [1.08, 2.98, 1.97], "Si162": [-3.29, 1.77, 0.46], "O243": [-2.78, -2.31, 0.4], "O233": [-3.62, 0.2, 0.42], "O246": [-0.72, -3.74, 1.53], "O254": [-4.12, -1.27, -1.69], "Si117": [1.75, 1.53, -4.53], "Si116": [-2.12, -0.11, -4.41], "Si127": [-3.78, -1.49, -3.29], "O240": [3.78, 1.13, 3.33]}}, "other_routes_in_r²SCAN": ["Its top lies 0.60 eV under the given one's, and in it Si133–O256 also breaks and Si120–O256 also forms."], "run_times": ["r²SCAN relaxation in our DFT code (257 atoms): 65 s on 16 vCPUs (AMD EPYC).", "r²SCAN single point with a search for lower states in our DFT code, 6 runs (256 to 258 atoms): 110 to 480 s each on 16 vCPUs (AMD EPYC, Intel Xeon).", "sketches of the reaction's routes from a model of springs: 5 s on 2 vCPUs (AMD EPYC).", "searches for saddles and their ends with a learned potential, and not DFT (258 atoms): 43 s on one shared H100.", "r²SCAN single point in our DFT code, 3 runs (258 atoms): 72 to 158 s each on 16 vCPUs (AMD EPYC, Intel Xeon).", "r²SCAN relaxation of a reaction's end in our DFT code, 10 runs (256 to 258 atoms): 67 to 630 s each on 16 vCPUs (AMD EPYC, Intel Xeon).", "r²SCAN elastic band in our DFT code, 2 runs (258 atoms): 2,923 to 3,892 s each on 32 vCPUs (Intel Xeon).", "HSE06 relaxation in our DFT code (257 atoms): 22 s on one H200.", "HSE06 single point with a search for lower states in our DFT code, 5 runs (257 to 258 atoms): 36 to 51 s each on one H200.", "HSE06 relaxation of a reaction's end in our DFT code, 3 runs (257 to 258 atoms): 14 to 20 s each on one H200.", "HSE06 elastic band in our DFT code (258 atoms): 336 s on one H200.", "HSE06 relaxation of a reaction's end in our DFT code (256 atoms): 26 s on one H100.", "HSE06 single point with a search for lower states in our DFT code (256 atoms): 44 s on one H100.", "HISS single point with a search for lower states in our DFT code, 5 runs (257 to 258 atoms): 46 to 66 s each on one H200.", "HISS single point with a search for lower states in our DFT code (256 atoms): 62 s on one H100.", "RPBE single point with a search for lower states in our DFT code, 6 runs (256 to 258 atoms): 81 to 461 s each on 16 vCPUs (AMD EPYC, Intel Xeon).", "r²SCAN+rVV10 single point with a search for lower states in our DFT code, 6 runs (256 to 258 atoms): 157 to 458 s each on 16 vCPUs (AMD EPYC, Intel Xeon).", "LC-ωPBE single point with a search for lower states in our DFT code, 5 runs (257 to 258 atoms): 79 to 159 s each on one H200.", "LC-ωPBE single point with a search for lower states in our DFT code (256 atoms): 131 s on one H100.", "r²SCAN displacements of hydrogen in our DFT code, 3 runs (258 atoms): 287 to 393 s each on 16 vCPUs (AMD EPYC)."]}